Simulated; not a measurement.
{"formula": "C20H12FeN8Pd", "space_group": "P-1", "property": "Seebeck coefficient against doping and temperature", "of": {"carriers": "holes"}, "method": {"name": "Boltzmann equation at a constant relaxation time, on r²SCAN's bands with spin–orbit coupling and without rVV10", "program": "The DFT code and BoltzTraP2 26.3.1", "known_error": "In our only tests with gaps over 1 eV in r²SCAN, on three oxides and TiCoSb, whose gaps reach 2.2 eV, it fell short of all 14 measured coefficients, typically by a third. Our checks add no k-points between the lines that a note describes, so a value can occasionally be off by several times what they show, above all where many bands cross near an edge, as in a supercell."}, "notes": ["Each mass is that of one parabolic band with as many holes and the same conductivity or Seebeck coefficient.", "While one sign of carrier conducts, the coefficient depends on how the relaxation time changes with energy, and not on its length. The second set of values has scattering in proportion to the density of states, which in doped crystals missed measurements by more, nearly always falling short, and sometimes had the wrong sign.", "Doping only moves the Fermi level in the static crystal's bands, which is crude at 10²¹ per cm³. Phonon drag and polarons are left out, and whether the crystal can be so doped or so heated isn't calculated.", "The remaining notes are on the crystal's structure and ground state.", "The gap in r²SCAN+rVV10 is typically 20 to 30% too narrow, by our tests."], "caution": "Some of these results are doubtful; see the notes after them.", "values": {"net_doping_per_cm3": [1e+18, 1e+19, 1e+20, 1e+21], "seebeck_coefficient_microvolt_per_K": {"300 K": [664, 466, 271, 100], "600 K": [754, 556, 359, 170], "900 K": [792, 594, 396, 200]}, "seebeck_coefficient_with_scattering_by_density_of_states_microvolt_per_K": {"300 K": [610, 411, 214, 35], "600 K": [704, 505, 308, 124], "900 K": [758, 561, 363, 173]}, "seebeck_coefficient_by_axis_microvolt_per_K": {"best conducting": {"300 K": [662, 464, 269, 98], "600 K": [750, 551, 354, 164], "900 K": [786, 589, 390, 194]}, "second": {"300 K": [663, 464, 269, 94], "600 K": [752, 554, 356, 168], "900 K": [792, 594, 396, 201]}, "third": {"300 K": [798, 599, 397, 190], "600 K": [842, 643, 444, 243], "900 K": [842, 648, 450, 246]}}, "conductivity_over_relaxation_time_1e18_per_ohm_m_s": {"300 K": [0.0064, 0.064, 0.61, 4.2], "600 K": [0.0035, 0.035, 0.34, 2.8], "900 K": [0.0025, 0.025, 0.24, 2.2]}, "conductivity_over_relaxation_time_by_axis_1e18_per_ohm_m_s": {"best conducting": {"300 K": [0.011, 0.11, 1.0, 7.0], "600 K": [0.0057, 0.057, 0.56, 4.6], "900 K": [0.0039, 0.039, 0.39, 3.4]}, "second": {"300 K": [0.0081, 0.081, 0.77, 5.2], "600 K": [0.0043, 0.043, 0.42, 3.5], "900 K": [0.003, 0.03, 0.3, 2.7]}, "third": {"300 K": [0.00033, 0.0033, 0.035, 0.43], "600 K": [0.00043, 0.0043, 0.044, 0.45], "900 K": [0.00043, 0.0043, 0.043, 0.43]}}, "undoped_seebeck_coefficient_microvolt_per_K": {"900 K": 747}, "undoped_seebeck_coefficient_with_scattering_by_density_of_states_microvolt_per_K": {"900 K": 837}, "undoped_seebeck_coefficient_by_axis_microvolt_per_K": {"best conducting": {"900 K": 717}, "second": {"900 K": 923}, "third": {"900 K": 177}}, "undoped_conductivity_over_relaxation_time_1e18_per_ohm_m_s": {"900 K": 0.00016}, "undoped_conductivity_over_relaxation_time_by_axis_1e18_per_ohm_m_s": {"best conducting": {"900 K": 0.00025}, "second": {"900 K": 0.00018}, "third": {"900 K": 4.1e-05}}, "undoped_carriers_of_each_sign_per_cm3": {"900 K": 5.4e+16}, "fermi_level_below_the_valence_band_top_eV": {"300 K": [-0.15, -0.09, -0.03, 0.05], "600 K": [-0.36, -0.24, -0.12, 0.01], "900 K": [-0.59, -0.41, -0.23, -0.04]}, "conductivity_mass_in_electron_masses": {"300 K": [4.4, 4.4, 4.6, 6.7], "600 K": [8.1, 8.1, 8.3, 9.9], "900 K": [11, 11, 12, 13]}, "seebeck_mass_in_electron_masses": {"300 K": [3.8, 3.8, 3.8, 3.6], "600 K": [3.8, 3.8, 3.8, 3.7], "900 K": [3.4, 3.4, 3.4, 3.2]}, "highest_power_factor_over_relaxation_time_1e10_W_per_m_K2_s": {"300 K": 5.7, "600 K": 8.2, "900 K": 8.7}, "doping_at_that_power_factor_per_cm3": {"300 K": 3e+20, "600 K": 8e+20, "900 K": 1e+21}, "seebeck_coefficient_at_that_power_factor_microvolt_per_K": {"300 K": 177, "600 K": 184, "900 K": 200}, "gap_of_these_bands_eV": 1.67}, "structure": {"cell": {"a": 7.04, "b": 7.081, "c": 9.925, "alpha": 72.32, "beta": 74.01, "gamma": 89.84}, "sites": [["Fe", "1a", 0, 0, 0], ["Pd", "1e", 0.5, 0.5, 0], ["C", "2i", 0.0746, 0.6148, 0.7114], ["C", "2i", 0.0611, 0.2381, 0.4896], ["C", "2i", 0.086, 0.3198, 0.3375], ["C", "2i", 0.1284, 0.7802, 0.4085], ["C", "2i", 0.1398, 0.8604, 0.258], ["C", "2i", 0.2171, 0.172, 0.5513], ["C", "2i", 0.2635, 0.6322, 0.6097], ["C", "2i", 0.2926, 0.7155, 0.4601], ["C", "2i", 0.3072, 0.7011, 0.9725], ["C", "2i", 0.3213, 0.3073, 0.9737], ["N", "2i", 0.0172, 0.0917, 0.7893], ["N", "2i", 0.1892, 0.8155, 0.9712], ["N", "2i", 0.1995, 0.1064, 0.6927], ["N", "2i", 0.2049, 0.1936, 0.9716], ["H", "2i", 0.0568, 0.5495, 0.8285], ["H", "2i", 0.232, 0.3323, 0.2598], ["H", "2i", 0.2808, 0.8824, 0.1738], ["H", "2i", 0.3655, 0.1752, 0.4794], ["H", "2i", 0.3865, 0.5778, 0.6524], ["H", "2i", 0.4381, 0.7327, 0.3809]], "relaxed_in": "r²SCAN+rVV10", "starting_structure": "a measured one from the Crystallography Open Database"}, "ground_state": {"method": "r²SCAN+rVV10", "program": "dft", "energy_above_hull_meV_per_atom": 264, "magnetic_order": "none"}, "notes_on_the_results": {"notes": ["The bands have a gap of 1.67 eV, against a gap of 1.68 eV without spin–orbit coupling.", "Within 0.3 eV of their top, the valence bands have maxima at the zone-boundary point k = (0.5, −0.5, 0) (one valley), at the zone-boundary point k = (0, 0, 0.5) (one valley, 0.04 eV lower), at the zone-boundary point k = (0, 0, 0.5) (one valley, 0.11 eV lower), at the zone-boundary point k = (0.5, −0.5, 0) (one valley, 0.12 eV lower) and further off at other points. Here k is in the reciprocal axes of the conventional cell. Valleys with a barrier of under 15 meV between them count as one. Where two bands cross, the interpolation can make the crossing look like a valley.", "The sums count the calculated bands' states within 1.2 eV of the band edges, with BoltzTraP2's limit on the Fermi function's argument (fd._FD_XMAX) set to 60. For the second set, our script finds the mean squared velocity at each energy in bins of 0.005 meV, on up to eight randomly shifted k-meshes.", "BoltzTraP2 interpolated the bands from 290 k-points that symmetry leaves distinct, and misses further points near the edges by about 1 meV. The crystal's lattice planes lie up to 9.1 Å apart, so each k-point near a band edge was put on a line of 16 across the zone, at right angles to those planes. As a check, the sums were repeated with lines of half as many, and with a Fourier series that is smoother from one line to the next, each time with other random shifts. That changes the given tables of Seebeck coefficients and conductivities by 5% or less, with a coefficient's size taken as at least 86 μV/K and at most 500.", "The undoped values hang on the gap, and the coefficient above all on the assumption that electrons and holes have the same relaxation time. At 900 K they hold only for a perfect crystal, since a real one's defects can outnumber so few carriers. At 300 and 600 K so few carriers cross the gap that they aren't given.", "The values without an axis are for grains of all orientations side by side. In so low a symmetry the axes are the conductivity's principal ones, which are found anew at each doping and temperature. It can conduct under 5% as well along the third as it does at best, so the coefficient there is of little use.", "The highest power factor is sought among the dopings of 10¹⁷ to 10²¹ per cm³ that give the coefficient the carriers' own sign, and leave the Fermi level within 0.5 eV of the gap. At 900 K it is still rising at one of those limits."]}, "run_times": {"this_property": ["r²SCAN single point, 2 runs (42 atoms): 8 s (30 k-points) and 22 s (120 k-points) on 16 vCPUs (AMD EPYC).", "r²SCAN single point with band energies, 3 runs (42 atoms, 30 k-points): from 10 s (bands at 15 k-points) to 23 s (bands at 106 k-points) on 16 vCPUs (AMD EPYC), summing to 47 s.", "r²SCAN+SOC single point with band energies, 2 runs (42 atoms, 30 k-points): 32 s (bands at 63 k-points) and 59 s (bands at 61 k-points) on 16 vCPUs.", "r²SCAN+SOC single point with band energies (42 atoms, 30 k-points, bands at 208 k-points): 4.3 min on 16 vCPUs (Intel Xeon).", "BoltzTraP2, band interpolation and Boltzmann transport, 3 runs (42 atoms, 9 bands): from 7 s (146 irreducible k-points) to 11 s (290 irreducible k-points) on 4 vCPUs (AMD EPYC), summing to 29 s.", "BoltzTraP2, band interpolation and search for valleys (42 atoms, 9 bands, 88 irreducible k-points): 3 s on 4 vCPUs (AMD EPYC).", "Together these used 1.9 vCPU-hours."]}}